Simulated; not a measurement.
{"formula": "LaNi2In", "space_group": "Pmma", "property": "surface energy and work function", "of": {"face": "(1 0 0)", "termination": "half a plane of Ni, with LaNiIn at 1.32 Å beneath it as cut"}, "method": {"name": "r²SCAN on a slab", "program": "dft", "known_error": "In our r²SCAN tests, work functions were 0.2 eV too low on average and up to 0.7 (37 faces of 16 crystals), and five elements' mean surface energies within 21% of measurement; compounds' are untested."}, "notes": ["The slab has no spin, so any moment that Ni would take up at the face is left out.", "The surface stress is rough: in our test on one face of a metal, it went from 0.8 to 1.9 N/m with the mesh and the thickness.", "The cut leaves half of one plane on each side, and a face that ends in a whole plane can have very different values.", "The slab is bare and stoichiometric. A learned potential (PET-OMat) chose its cut and starting positions, from which r²SCAN relaxed it. A reconstruction may have been missed, and no other thickness was tried."], "values": {"surface_energy_J_per_m2": 1.2, "work_function_eV": 3.46, "tensile_surface_stress_averaged_over_directions_N_per_m": 0.9, "outer_atoms_move_out_from_slab_middle_A": {"Ni": -0.52}}, "structure": {"cell": {"a": 5.264, "b": 4.108, "c": 7.152}, "sites": [["La", "2e", 0.25, 0, 0.2716], ["Ni", "2b", 0, 0.5, 0], ["Ni", "2e", 0.25, 0, 0.8941], ["In", "2f", 0.25, 0.5, 0.6642]], "relaxed_in": "r²SCAN", "starting_structure": "a calculated one from the Materials Project", "slab": {"atoms": 48, "thickness_A": 15.8, "surface_cell": {"a": 7.15, "b": 8.22, "gamma": 90.0}}}, "ground_state": {"method": "r²SCAN", "program": "dft", "energy_above_hull_meV_per_atom": 4, "magnetic_order": "none"}, "notes_on_the_results": {"notes": ["The cut breaks 13.6 La–In (3.37 Å), 13.6 La–Ni (2.89 to 3.12 Å), 13.6 Ni–Ni (2.55 to 3.04 Å) and 3.4 Ni–In (2.74 Å) bonds per nm², for the two new faces together.", "Another cut of this face gives 1.22 J/m², as the mean of its two sides."]}, "run_times": {"this_property": ["The learned potential PET-OMat, first guess at the structure, which DFT may not use (8 atoms): 14 s on 4 vCPUs (AMD EPYC).", "The learned potential PET-OMat, screening and relaxations of candidate slabs, 3 runs (at most 112 atoms): from 56 s (1 face) to 2.5 min (13 faces) on 16 vCPUs, summing to 4.6 min.", "r²SCAN relaxation in a fixed cell (16 atoms, 63 k-points, cell with vacuum, 5 steps): 76 s on 4 vCPUs (Intel Xeon Platinum 8375C).", "r²SCAN single point, 2 runs: 55 s (16 atoms, 154 k-points, cell with vacuum) and 57 s (8 atoms, 1,540 k-points) on 4 vCPUs.", "r²SCAN relaxation in a fixed cell, 4 runs (cell with vacuum): from 53 s (24 atoms, 45 k-points, 5 steps) to 2.7 min (48 atoms, 25 k-points, 5 steps) on 16 vCPUs (AMD EPYC), summing to 6.0 min.", "r²SCAN single point, 8 runs: from 24 s (8 atoms, 1,456 k-points) to 2.6 min (48 atoms, 49 k-points, cell with vacuum) on 16 vCPUs (AMD EPYC), summing to 7.7 min.", "Together these used 5.1 vCPU-hours.", "These runs were for 5 cuts of its faces together."]}}